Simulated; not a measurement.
{"formula": "BiRhSe", "space_group": "P2_1/c", "property": "relaxed structure and formation energy", "method": {"name": "r²SCAN", "program": "dft", "known_error": "On compounds other than oxides and halides in our tests, it missed measured formation enthalpies by 0.06 eV per atom and volumes by 1.6% on average. Its competing phases and elements may have used any of our builds. Put on one zero, their energies agreed within 0.13 meV per atom in nine of ten, but about one magnetic run in fifty ended in another state."}, "notes": ["A learned potential took the relaxation's first steps, and DFT finished it. No distortion of lower symmetry was looked for, except any that an order of spins or orbitals brings, so the crystal may be unstable against one.", "The values with spin–orbit coupling rest on a further run, with no atom moved. All the others leave it out. In our tests on four compounds of Pb, formation energies lay 0.12 eV per atom below measured enthalpies on average without the coupling, and 0.03 below with it.", "The hull is built from a list of measured and predicted phases of these elements, in the same method. Most of those were relaxed by a learned potential and then loosely by DFT, which in a few left the potential's cell as it was.", "In our tests the cohesive energies of 22 transition metals missed by 0.4 eV per atom on average, and a compound carries its elements' errors in proportion.", "Without spin–orbit coupling, which lowers free atoms of Tl, Pb, Bi and Po, the cohesive energy is too high.", "The states at the Fermi level are averaged over about 0.1 eV.", "The formation energy is relative to rhombohedral Bi, fcc Rh and trigonal Se."], "values": {"formation_energy_eV_per_atom": -0.442, "energy_above_hull_meV_per_atom": 35, "cohesive_energy_eV_per_atom": 3.86, "band_gap_eV": 0.0, "states_at_fermi_level_per_eV_per_atom": 0.19, "unenhanced_sommerfeld_coefficient_mJ_per_K2_per_mol_of_atoms": 0.45, "density_g_per_cm3": 9.82, "volume_Å3_per_atom": 22.04, "magnetic_order": "none", "formation_energy_with_spin_orbit_eV_per_atom": -0.409, "band_gap_with_spin_orbit_eV": 0.0, "states_at_fermi_level_with_spin_orbit_per_eV_per_atom": 0.17, "dimensions_of_bonding": 3, "is_polar": false, "nearest_neighbours_Å": {"Rh–Se": 2.52, "Bi–Rh": 2.68}, "neighbours": {"Bi": "3 Rh (1 at 2.68, 1 at 2.70 and 1 at 2.71 Å) and 1 Se at 2.79 Å [2 more Se at 3.61 to 3.62 Å]", "Rh": "3 Se (1 at 2.52, 1 at 2.55 and 1 at 2.56 Å) and 3 Bi (1 at 2.68, 1 at 2.70 and 1 at 2.71 Å)", "Se": "3 Rh (1 at 2.52, 1 at 2.55 and 1 at 2.56 Å) and 1 Bi at 2.79 Å [SeRh₃Bi tetrahedron, angles 95 to 124°]"}, "shortest_distances_of_other_pairs_Å": {"Bi–Bi": 3.46, "Rh–Rh": 3.76}, "lowest_mixture_of_other_formulas": [{"formula": "Rh2Se3", "space_group": "Pbcn", "share_of_atoms": 0.463, "formation_energy_eV_per_atom": -0.512, "structure_is_from": "the Materials Project"}, {"formula": "RhBi2", "space_group": "P2_1/c", "share_of_atoms": 0.444, "formation_energy_eV_per_atom": -0.22, "structure_is_from": "the Materials Project"}, {"formula": "Bi2Se3", "space_group": "R-3m", "share_of_atoms": 0.093, "formation_energy_eV_per_atom": -0.431, "structure_is_from": "the Materials Project"}], "energy_above_that_mixture_meV_per_atom": -68}, "measured": ["Measured on RhBiSe (pyrite type, P213): density 10.47 g/cm³ (298 K, ordered, X-ray density)."], "structure": {"cell": {"a": 6.565, "b": 6.351, "c": 6.6, "beta": 106.05}, "sites": [["Bi", "4e", 0.146, 0.1318, 0.3585], ["Rh", "4e", 0.2667, 0.5116, 0.2585], ["Se", "4e", 0.3554, 0.6303, 0.6432]], "relaxed_in": "r²SCAN", "before_relaxation": {"source": "a calculated one from the Alexandria database", "space_group": "P2_1/c", "cell": {"a": 6.619, "b": 6.393, "c": 6.652, "beta": 106.16}, "sites": [["Bi", "4e", 0.146, 0.1323, 0.3581], ["Rh", "4e", 0.2675, 0.5128, 0.2586], ["Se", "4e", 0.3561, 0.6314, 0.6416]]}}, "notes_on_the_results": {"notes": ["Through its 3 Se, Rh shares an edge with 1 Rh, and corners with 4 Rh (Rh–Se–Rh 122 to 124°). That count leaves out Bi.", "The crystal lies 35 meV per atom above another structure of this formula, one from the Materials Project in space group P2_13. That structure has a formation energy of −0.477 eV per atom and 21.2 Å³ per atom, and is listed with 12 atoms in its primitive cell. On its own mesh of k-points, that structure's gap is 0.6 eV in r²SCAN (a full calculation, which looks between those k-points, may find it up to 1 eV narrower, or closed). The Materials Project or the COD lists a sample in that space group.", "No lower state came from starting with parallel spins.", "It has no gap, as the valence and conduction bands overlap, by at least 0.69 eV.", "With spin–orbit coupling it has no gap, as the valence and conduction bands overlap by at least 0.46 eV. Without it there is none, as they overlap by at least 0.69 eV. The two overlaps come from different k-points, so a change in them needn't all be the coupling's."]}, "run_times": {"relaxation_and_ground_state": ["The learned potential PET-MAD, first guess at the structure, which DFT may not use (12 atoms): 12 s on 4 vCPUs (AMD EPYC).", "r²SCAN single point, 2 runs (12 atoms): 22 s (126 k-points, light settings) and 29 s (36 k-points, spin-polarised) on 4 vCPUs (Intel Xeon).", "r²SCAN single point, 3 runs (12 atoms): from 15 s (126 k-points, spin-polarised, light settings) to 18 s (320 k-points) on 16 vCPUs (Intel Xeon), summing to 49 s.", "r²SCAN relaxation (12 atoms, 144 k-points, 6 steps): 23 s on 16 vCPUs (Intel Xeon).", "r²SCAN single point with band energies, 3 runs (12 atoms, 180 k-points): from 9 s (bands at 25 k-points) to 29 s (bands at 258 k-points) on 16 vCPUs (Intel Xeon), summing to 55 s.", "r²SCAN single point with density of states (12 atoms, 80 k-points, 640-point k-mesh for the density of states): 15 s on 16 vCPUs (Intel Xeon).", "r²SCAN+SOC single point with density of states (12 atoms, 80 k-points, 640-point k-mesh for the density of states): 87 s on 16 vCPUs (Intel Xeon).", "r²SCAN+SOC single point with band energies (12 atoms, 80 k-points, bands at 15 k-points): 46 s on 16 vCPUs (Intel Xeon).", "Together these used 78 vCPU-minutes."]}}